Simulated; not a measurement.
{"formula": "Eu2RhPdGa4", "space_group": "Amm2", "property": "relaxed structure and formation energy", "method": {"name": "r²SCAN", "program": "dft", "known_error": "On alloys and other crystals with few anions or none in our tests, it missed measured formation enthalpies by 0.05 eV per atom and volumes by 1.5% on average. Its competing phases and elements may have used any of our builds. Put on one zero, their energies agreed within 0.13 meV per atom in nine of ten, but about one magnetic run in fifty ended in another state."}, "notes": ["A learned potential took the relaxation's first steps, and DFT finished it. No distortion of lower symmetry was looked for, except any that an order of spins or orbitals brings, so the crystal may be unstable against one.", "The hull is built from a list of measured and predicted phases of these elements, in the same method. Most of those were relaxed by a learned potential and then loosely by DFT, which in a few left the potential's cell as it was.", "In our tests the cohesive energies of 22 transition metals missed by 0.4 eV per atom on average, and a compound carries its elements' errors in proportion.", "The states at the Fermi level are averaged over about 0.1 eV.", "A label such as Eu1 counts that element's sites, in the structure's order.", "Our list of phases has no other structure of this formula, so none was compared.", "r²SCAN puts Eu's filled 4f levels too high, which narrows the gap of a compound of divalent Eu or closes it, and its volume can be 5% too small.", "r²SCAN can choose the wrong magnetic order in a metal."], "values": {"formation_energy_eV_per_atom": -0.707, "energy_above_hull_meV_per_atom": 36, "cohesive_energy_eV_per_atom": 3.86, "band_gap_eV": 0.0, "states_at_fermi_level_per_eV_per_atom": 0.76, "unenhanced_sommerfeld_coefficient_mJ_per_K2_per_mol_of_atoms": 1.8, "density_g_per_cm3": 8.18, "volume_Å3_per_atom": 20.09, "magnetic_order": "ferromagnetic", "kind_of_order_is_decided_in_this_method": true, "net_moment_μB_per_formula_unit": 14.04, "dimensions_of_bonding": 3, "is_polar": true, "nearest_neighbours_Å": {"Rh–Ga": 2.56, "Pd–Ga": 2.58, "Eu–Rh": 2.9, "Eu–Pd": 2.94}, "neighbours": {"Eu1": "3 Rh (1 at 2.90 and 2 at 3.20 Å), 10 Ga (4 at 3.21, 2 at 3.29 and 4 at 3.42 Å) and 2 Eu at 3.81 Å", "Eu2": "3 Pd (1 at 2.94 and 2 at 3.18 Å), 10 Ga (4 at 3.24, 2 at 3.30 and 4 at 3.45 Å) and 2 Eu at 3.81 Å", "Rh": "6 Ga (2 at 2.56 and 4 at 2.57 Å) and 3 Eu (1 at 2.90 and 2 at 3.20 Å)", "Pd": "6 Ga (2 at 2.58 and 4 at 2.61 Å) and 3 Eu (1 at 2.94 and 2 at 3.18 Å)", "Ga1": "2 Rh at 2.57 Å, 1 Pd at 2.58 Å, 3 Ga (1 at 2.73 and 2 at 2.96 Å) and 5 Eu (2 at 3.24, 1 at 3.29 and 2 at 3.42 Å)", "Ga2": "1 Rh at 2.56 Å, 2 Pd at 2.61 Å, 3 Ga (1 at 2.83 and 2 at 2.96 Å) and 5 Eu (2 at 3.21, 1 at 3.30 and 2 at 3.45 Å)"}, "lowest_mixture_of_other_formulas": [{"formula": "EuPdGa3", "space_group": "Cmcm", "share_of_atoms": 0.312, "formation_energy_eV_per_atom": -0.717, "structure_is_from": "the Materials Project"}, {"formula": "EuRh2Ga2", "space_group": "I4/mmm", "share_of_atoms": 0.312, "formation_energy_eV_per_atom": -0.807, "structure_is_by_analogy": true}, {"formula": "EuGa2", "space_group": "P6/mmm", "share_of_atoms": 0.188, "formation_energy_eV_per_atom": -0.638, "structure_is_from": "the Materials Project"}, {"formula": "EuPdGa", "space_group": "Pnma", "share_of_atoms": 0.188, "formation_energy_eV_per_atom": -0.781, "structure_is_by_analogy": true}], "energy_above_that_mixture_meV_per_atom": 36}, "structure": {"cell": {"a": 7.179, "b": 4.209, "c": 10.641}, "sites": [["Eu", "2a", 0, 0, 0], ["Eu", "2b", 0.5, 0, 0.119], ["Rh", "2a", 0, 0, 0.2729], ["Pd", "2b", 0.5, 0, 0.8425], ["Ga", "4c", 0.1902, 0, 0.7188], ["Ga", "4c", 0.303, 0, 0.399]], "relaxed_in": "r²SCAN", "before_relaxation": {"source": "a calculated one from the Open Quantum Materials Database", "space_group": "Amm2", "cell": {"a": 7.239, "b": 4.277, "c": 10.127}, "sites": [["Eu", "2a", 0, 0, 0], ["Eu", "2b", 0.5, 0, 0.1336], ["Rh", "2a", 0, 0, 0.2772], ["Pd", "2b", 0.5, 0, 0.8532], ["Ga", "4c", 0.1912, 0, 0.7164], ["Ga", "4c", 0.3012, 0, 0.4153]]}}, "notes_on_the_results": {"notes": ["The formation energy is relative to distorted bcc Eu (antiferromagnetic in r²SCAN), fcc Rh, fcc Pd (ferromagnetic in r²SCAN, unlike the real metal; the moments lower that metal by about 10 meV per Pd atom) and α-Ga."]}, "run_times": {"relaxation_and_ground_state": ["The learned potential PET-OMat, first guess at the structure, which DFT may not use (8 atoms): 6 s on 4 vCPUs (Intel Xeon).", "r²SCAN single point, 6 runs (8 atoms, spin-polarised): from 22 s (72 k-points) to 59 s (400 k-points, light settings) on 4 vCPUs (Intel Xeon), summing to 3.9 min.", "r²SCAN single point, 11 runs (spin-polarised): from 21 s (16 atoms, 150 k-points, light settings) to 3.4 min (32 atoms, 100 k-points, light settings) on 16 vCPUs (Intel Xeon), summing to 12 min.", "r²SCAN relaxation, 3 runs (spin-polarised): from 30 s (8 atoms, 240 k-points, 7 steps) to 1.8 min (16 atoms, 288 k-points, 6 steps) on 16 vCPUs (Intel Xeon), summing to 3.8 min.", "r²SCAN single point with band energies (8 atoms, 576 k-points, bands at 244 k-points, spin-polarised): 78 s on 16 vCPUs (Intel Xeon).", "Together these used 4.8 vCPU-hours."]}}